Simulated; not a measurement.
{"conductor": "RuAl (CsCl type)", "boundary": "Σ9 (221)[1-10] symmetric tilt boundary", "disorientation_deg": 38.9, "guest": "W in place of Al", "series": ["The resistance that guests add to the Σ9 (221)[1-10] symmetric tilt boundary of RuAl (CsCl type)", "The resistance that W adds to conductors' grain boundaries"], "method": "Landauer transmission at zero bias between two semi-infinite perfect crystals, from plane-wave PAW DFT in our DFT code, in r²SCAN, PBEsol and LAK (the meta-GGA of Lebeda, Aschebrock and Kümmel), all on one structure. The junction's potential comes from a slab of 97 atoms, with about 15 Å or more of each crystal, k-points that span 38 Å or more, a Gaussian smearing of 0.1 eV and no search for lower electronic states. Each crystal's potential comes from a bulk run of its own. The plane waves fade out smoothly around 450 eV in r²SCAN, 360 eV in PBEsol and 570 eV in LAK. The conductance per area, G, is averaged over the electrons' energies at 300 K, with the atoms at rest, and is summed over 981 inequivalent k-points in r²SCAN, which the program refined. With G₁ and G₂ the perfect crystals' ballistic conductances, the specific resistance is 1/G − (1/G₁ + 1/G₂)/2, a formula that takes the arriving electrons' directions to be randomised. 1 fΩ m² is 10⁻¹⁵ Ω m². Those sizes and methods are of the cell with 3.75 guests per nm². The clean boundary has the same cutoffs, in its own repeat.", "structure_found_by": "The clean boundary is flat, ordered and at 0 K. 1,009 trials on interatomic potentials, ranked by the learned potential PET-MAD, proposed its forms, at the crystal's own composition. r²SCAN relaxed the best in a periodic bicrystal, whose boundaries are about 12 Å apart, and this is the lowest that ended soundly, or the simplest that ties with it. It was then set between two perfect crystals at r²SCAN's lattice, which were held at the offset of that bicrystal's grains, and r²SCAN relaxed the 19 Å between them again, in a slab with about 7 Å or more of each. At 1.25 guests per nm², a learned potential proposed the guest's sites, r²SCAN relaxed 4 of them, and the lowest sound one was taken. Each denser cell starts from that site in a smaller repeat, with no new search, so it needn't be the lowest form at its coverage, and whether it would form wasn't calculated. Every cell was relaxed as a bicrystal with guests at one of its two boundaries, whose grains could part and slide, and then between perfect crystals as the clean one was. The guests are an ordered array, and not a random one. The dilute guest had no moment over 0.1 μB, so no cell has spin.", "tests": "On 15 ordered grain boundaries in 11 conductors, 25 Å of each crystal in the slab changed the resistance by at most 0.5%. Relaxing a region about 10 Å thicker around each of those boundaries changed its resistance by at most 2%. As a second code, SIESTA with TBtrans repeated 200 of our smaller ordered boundaries in PBEsol, on the same structures and by the same formula. Of those, 95 had a guest, and 183 were drawn at random. It gave no result on 2 more. Our DFT code's whole resistance differed from SIESTA's by a median 1.3%, and by at most 20%. In seven null tests, in which the guest was the host's own atom in a shaken supercell, the resistance came within 1.5% of the clean boundary's, and our margin for a real change is twice that. Without the refined run, what the guests add in the main method moved by a median 0.2% of the clean boundary's resistance, and by at most 3%, in 51 cells of 19 cases. A null test at copper's coherent twin was then 3.6% off, so without that run the margin is 7% at a boundary that reflects under a tenth.", "lab_check": "We found no usable measurement of what a known amount of an impurity adds to a boundary's resistance. On elemental metals' clean boundaries this method missed its lab check, as in earlier studies, since real polycrystals resisted up to several times as much.", "the_dilute_site": {"about": "In r²SCAN, PBEsol and RPBE, on r²SCAN's structures, scaled to each method's lattice, at a fixed length and at 0 K. A negative energy favours the boundary over the guest's lowest such site in the bulk. In 20 tests, twice the area moved such an energy by about 0.04 eV on average (3 to 6% of the mean size), and by 0.2 eV at most. The lab check above isn't of these energies.", "sort": "in place of Al", "distance_from_the_boundary's_plane_A": 1.7, "segregation_energy_eV": {"r²SCAN": 0.39, "PBEsol": 0.33, "RPBE": 0.32}}, "by_coverage": [{"guests_per_nm2": 1.25, "guests'_spacing_along_their_rows_and_between_those_A": [8.9, 8.9], "doubts": ["Some of these results are doubtful; see the notes after them."], "results": {"r²SCAN": {"specific_resistance_fOhm_m2": 0.96, "conductance_per_fOhm_m2": 0.5931, "perfect_crystal's_ballistic_conductance_per_fOhm_m2": 1.38, "percent_of_channels_reflected": 57.0, "program's_estimate_of_the_k_sum's_error_in_the_conductance_percent": 0.8}, "PBEsol": {"specific_resistance_fOhm_m2": 0.919, "conductance_per_fOhm_m2": 0.6079, "perfect_crystal's_ballistic_conductance_per_fOhm_m2": 1.38, "percent_of_channels_reflected": 55.9, "program's_estimate_of_the_k_sum's_error_in_the_conductance_percent": 0.9}, "LAK": {"specific_resistance_fOhm_m2": 1.02, "conductance_per_fOhm_m2": 0.5725, "perfect_crystal's_ballistic_conductance_per_fOhm_m2": 1.38, "percent_of_channels_reflected": 58.4, "program's_estimate_of_the_k_sum's_error_in_the_conductance_percent": 0.8}}, "clean_boundary's_specific_resistance_fOhm_m2": {"r²SCAN": 0.85, "PBEsol": 0.819, "LAK": 0.901}, "added_resistance_fOhm_m2": {"r²SCAN": 0.11, "PBEsol": 0.1, "LAK": 0.119}, "added_as_percent_of_the_clean": {"r²SCAN": 13, "PBEsol": 12, "LAK": 13}, "agreement": "All 3 methods with a value have it raise the resistance, by 12% to 13%.", "in_r²SCAN": {"guest's_neighbours_within_1.25_times_its_shortest_bonds_A": {"Ru": [2.5, 2.54, 2.61, 2.61, 2.65, 2.65, 2.74], "Al": [2.83, 2.83, 2.95, 2.99, 2.99]}, "widening_over_the_clean_boundary_A": 0.04, "grains'_slide_from_the_start_A": 0.03, "largest_change_in_a_distance_under_3.5_A_from_the_start_A": 0.02, "guest's_Bader_charge_e": 0.8}, "notes_on_the_results": {"doubts": ["In r²SCAN and PBEsol and LAK this cell or the clean one lacks the second, refined self-consistent run, so their difference is less sure."]}}, {"guests_per_nm2": 3.75, "guests'_spacing_along_their_rows_and_between_those_A": [4.2, 6.3], "doubts": ["Some of these results are doubtful; see the notes after them."], "results": {"r²SCAN": {"specific_resistance_fOhm_m2": 1.34, "conductance_per_fOhm_m2": 0.4835, "perfect_crystal's_ballistic_conductance_per_fOhm_m2": 1.38, "percent_of_channels_reflected": 65.0, "program's_estimate_of_the_k_sum's_error_in_the_conductance_percent": 0.8}, "PBEsol": {"specific_resistance_fOhm_m2": 1.27, "conductance_per_fOhm_m2": 0.5021, "perfect_crystal's_ballistic_conductance_per_fOhm_m2": 1.38, "percent_of_channels_reflected": 63.6, "program's_estimate_of_the_k_sum's_error_in_the_conductance_percent": 0.7}, "LAK": {"specific_resistance_fOhm_m2": 1.45, "conductance_per_fOhm_m2": 0.4607, "perfect_crystal's_ballistic_conductance_per_fOhm_m2": 1.38, "percent_of_channels_reflected": 66.6, "program's_estimate_of_the_k_sum's_error_in_the_conductance_percent": 0.8}}, "clean_boundary's_specific_resistance_fOhm_m2": {"r²SCAN": 0.85, "PBEsol": 0.819, "LAK": 0.901}, "added_resistance_fOhm_m2": {"r²SCAN": 0.493, "PBEsol": 0.447, "LAK": 0.545}, "added_as_percent_of_the_clean": {"r²SCAN": 58, "PBEsol": 55, "LAK": 60}, "agreement": "All 3 methods with a value have it raise the resistance, by 55% to 60%.", "in_r²SCAN": {"guest's_neighbours_within_1.25_times_its_shortest_bonds_A": {"Ru": [2.51, 2.54, 2.6, 2.6, 2.65, 2.65, 2.8], "Al": [2.83, 2.83, 2.98, 2.98, 3.01]}, "widening_over_the_clean_boundary_A": 0.13, "grains'_slide_from_the_start_A": 0.14, "largest_change_in_a_distance_under_3.5_A_from_the_start_A": 0.37, "guest's_Bader_charge_e": 0.78}, "notes_on_the_results": {"doubts": ["In r²SCAN and PBEsol and LAK this cell or the clean one lacks the second, refined self-consistent run, so their difference is less sure."]}}], "the_boundary": {"about": "In r²SCAN, for the clean boundary in the periodic bicrystal. A bond joins unlike atoms within 3.23 Å. An atom is disturbed if its neighbours lie, as a root mean square, over a tenth of the shortest bond from their places in either grain.", "lattice_constants_A": [2.983, 2.983, 2.983], "energy_J_m2": 1.582, "excess_volume_A3_per_A2": 0.28, "repeat's_area_A2": 26.7, "the_boundary's_plane_is": "a mirror", "disturbed_atoms_per_nm2": 41.2, "net_bonds_missing_per_nm2": 7.5, "shortest_distances_A": {"bicrystal": {"Al–Al": 2.75, "Al–Ru": 2.34, "Ru–Ru": 2.53}, "bulk": {"Al–Al": 2.98, "Al–Ru": 2.58, "Ru–Ru": 2.98}}}, "structure_at_3.75_guests_per_nm2": {"guest's_place_among_the_atoms_between_counted_from_0": 15, "repeat_in_the_plane_A": [[4.2186, 0.0, 0.0], [2.1093, 6.328, 0.0]], "lower_crystal": {"fills_the_heights_below_A": 2.862, "vectors_A": [[4.2186, 0.0, 0.0], [-2.1093, 6.328, 0.0], [0.0, -2.8124, 0.9943]], "atoms_A": [["Ru", 2.109, -0.006, 6.093], ["Al", 2.109, -0.709, 8.579]]}, "atoms_between_A": [["Ru", 4.219, 2.106, 3.101], ["Al", 2.109, 0.7, 3.613], ["Ru", 2.109, 5.62, 4.106], ["Al", 4.219, 4.211, 4.617], ["Ru", 2.109, 2.815, 5.093], ["Al", 4.219, 1.407, 5.576], ["Ru", 4.219, 6.319, 6.101], ["Al", 2.109, 4.906, 6.615], ["Ru", 4.219, 3.502, 7.112], ["Al", 2.109, 2.096, 7.53], ["Ru", 4.219, 0.696, 8.13], ["Al", 4.219, 5.624, 8.555], ["Ru", 2.109, 4.191, 9.152], ["Al", 4.219, 2.806, 9.593], ["Ru", 2.109, 1.473, 10.03], ["W", 2.109, 6.277, 10.553], ["Ru", 4.219, 4.845, 11.084], ["Ru", 4.219, 2.192, 12.235], ["Al", 2.109, 0.724, 12.279], ["Al", 2.11, 3.612, 12.607], ["Ru", 4.219, 4.922, 13.609], ["Al", 4.219, 0.172, 13.972], ["Ru", 2.11, 1.55, 14.472], ["Al", 4.219, 2.842, 14.956], ["Ru", 2.11, 4.35, 15.31], ["Al", 4.219, 5.796, 16.029], ["Ru", 4.219, 0.838, 16.464], ["Al", 2.11, 2.264, 16.948], ["Ru", 4.219, 3.653, 17.418], ["Al", 2.11, 5.043, 17.895], ["Ru", 2.11, 0.139, 18.461], ["Al", 4.219, 1.557, 18.929], ["Ru", 2.11, 2.956, 19.426], ["Al", 4.219, 4.348, 19.913], ["Ru", 2.11, 5.762, 20.412], ["Al", 2.11, 0.845, 20.928], ["Ru", 4.219, 2.249, 21.417]], "upper_crystal": {"fills_the_heights_above_A": 21.662, "vectors_A": [[-4.2186, 0.0, 0.0], [2.1093, -6.328, 0.0], [0.0, 2.8124, 0.9943]], "atoms_A": [["Ru", 2.11, 0.138, 18.431], ["Al", 2.11, 0.841, 20.917]]}}, "notes_on_the_results": {"doubts": ["In r²SCAN the guest hardly binds to this boundary, if at all, so it wouldn't gather there. Its site lies 1.7 Å from the plane."]}, "run_times": ["r²SCAN relaxation between two leads, in our DFT code (65 atoms): 10 s on one H200.", "r²SCAN relaxation of a bicrystal and its third vector, in our DFT code, 2 runs (144 atoms): 50 to 95 s each on 32 vCPUs (AMD EPYC 9755, Intel Xeon).", "r²SCAN relaxation between two leads, in our DFT code, 2 runs (65 to 195 atoms): 108 to 257 s each on 32 vCPUs (AMD EPYC, Intel Xeon).", "r²SCAN transmission in our DFT code (291 atoms): 326 s on one H100.", "PBEsol transmission in our DFT code (291 atoms): 274 s on one H100.", "LAK transmission in our DFT code (291 atoms): 409 s on one H100.", "r²SCAN transmission in our DFT code, 2 runs (97 atoms): 387 to 926 s each on 32 vCPUs (AMD EPYC, Intel Xeon).", "PBEsol transmission in our DFT code, 2 runs (97 atoms): 504 to 909 s each on 32 vCPUs (AMD EPYC 9755).", "LAK transmission in our DFT code, 2 runs (97 atoms): 640 to 1,531 s each on 32 vCPUs (AMD EPYC 9755, Intel Xeon).", "r²SCAN relaxation of a bicrystal and its third vector, in our DFT code, 2 runs (48 atoms): 22 to 52 s each on 16 vCPUs (AMD EPYC, Intel Xeon 6975P-C)."]}